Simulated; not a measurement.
{"formula": "ZnSc4Se2S", "space_group": "P2/m", "property": "Bader charges", "method": {"name": "r²SCAN, with Bader's analysis of the density", "program": "our DFT code", "known_error": "In our tests on over 100 crystals, our DFT code's and VASP's mean charges of an element differed by 0.01 e in the median, and by about 0.3 e at most, in perchlorates, where our DFT code's match a calculation with all the electrons."}, "notes": ["A Bader charge is not an oxidation state: in a salt it's usually smaller, and in an alloy it also counts how the atoms share the space.", "Our own script averages the atoms' charges, and gives any maximum of the density on a bond between two like atoms of a non-metal or metalloid to those atoms.", "Electrons between the atoms, as in an electride, count as an atom's unless the density has a maximum there."], "structure": {"cell": {"a": 6.684, "b": 3.731, "c": 6.676, "beta": 108.49}, "sites": [["Zn", "1a", 0, 0, 0], ["Sc", "2m", 0.2322, 0, 0.7469], ["Sc", "2n", 0.2413, 0.5, 0.2479], ["Se", "1e", 0.5, 0.5, 0], ["Se", "1g", 0.5, 0, 0.5], ["S", "1f", 0, 0.5, 0.5]], "relaxed_in": "r²SCAN", "starting_structure": "a calculated one from the Alexandria database"}, "values": {"mean_charges_e": {"Zn": -1.78, "Sc": 1.58, "Se": -1.47, "S": -1.59}, "mean_basin_volumes_Å3": {"Zn": 27.7, "Sc": 11.6, "Se": 28.9, "S": 26.0}}, "ground_state": {"method": "r²SCAN", "program": "our DFT code", "energy_above_hull_meV_per_atom": 73, "magnetic_order": "none"}, "run_times": {"this_property": ["Our DFT code, r²SCAN single point with Bader charges (8 atoms, 560 k-points): 14 s on 16 vCPUs (AMD EPYC)."]}}